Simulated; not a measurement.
{"material": "amorphous SiO₂/largely crystalline HfO₂ with an oxide layer of 50% In and 50% Nd", "family": "dipole layers between amorphous silica and largely crystalline hafnia", "design": {"dopant": "Nd", "codopant": "In", "share": 50}, "added_cations_1e14_per_cm2": {"In": 3.63, "Nd": 3.63}, "method": "Learned potentials made this structure. NEP89 quenched the two films, and PET-MAD relaxed them, and then, with every mass set to 25 u, melted the middle of the stack at 5000 K, held it at 3200 K for 4.5 ps, cooled it to 1400 K in 9 ps and then to 100 K, and relaxed it. r²SCAN in our DFT code at 500 eV (PAW, Γ point, dipole correction) then relaxed it for up to 12 steps, towards 0.12 eV/Å. Atoms tagged 0 stayed where the potentials put them, and those tagged 2 moved as one body. The undoped stacks' and crystalline oxides' values were calculated beforehand in our DFT code, with the same PAW files. A threshold shift is the vacuum step of a blank, which is the same stack with a layer of HfO₂, less this stack's. The learned potential is poor for open 4f shells, so it melted La in place of Nd, and only the DFT relaxation tells the two apart. There Nd is trivalent, with its 4f electrons held in the core, so their levels are left out of the gap.", "check_against_measurements": "This method missed its check: for six elements, differences between mean shifts were 0.32 V off, where 0.25 was allowed and predicting no change gives 0.44. That supports a large change's direction, and not its size. The other quantities are unchecked. No measured shift was compared for In. No measured shift was compared for Nd.", "limits": "There is no silicon channel, gate metal or fixed charge, and the layer was put at the interface by hand. The potentials have no explicit long-range electrostatics. PET-MAD's energies favour large dipoles more than r²SCAN's do, so it probably exaggerates differences between layers. The slab's free faces can set its gap. The melt's height is fixed by an assumed volume for each oxide, which the added thickness mostly repeats.", "note": "This is one small glass. Its step scatters from glass to glass by 0.6 to 1.2 V, depending on the layer, so only the mean of many is a prediction. A state's shares are as our DFT code divides it among the atoms, and another division would give other shares.", "caution": "Some of these results are doubtful; see the notes after them.", "zero_of_the_shifts": "The blank only adds HfO₂ to HfO₂, which should shift nothing, yet its vacuum step lies 0.26 ± 0.05 V from that of the stack with no layer, for an unknown cause. So the zero of these shifts is unsure by about that much, and those from the blank were mostly more negative than the measured ones.", "threshold_shift_of_all_cells_V": {"mean": -0.443, "standard_error": 0.072, "cells": 127, "mean_from_the_stack_with_no_layer": -0.181}, "r2SCAN": {"vacuum_step_hafnia_less_silica_eV": -1.419, "slab_gap_eV": 3.563, "highest_filled_state_shares": {"Si": 0.01, "O": 0.95, "Hf": 0.04, "Nd": 0.01, "In": 0.0}, "lowest_empty_state_shares": {"Si": 0.03, "O": 0.56, "Hf": 0.09, "Nd": 0.03, "In": 0.29}, "threshold_shift_V": -0.422, "largest_force_left_eV_per_angstrom": 0.082, "dopants": {"In": {"effective_coordination_number": 5.26, "oxygen_bond_angstrom": 2.167, "share_of_its_oxygens_on_Si": 0.35, "share_of_its_oxygens_on_Hf": 0.53}, "Nd": {"effective_coordination_number": 5.81, "oxygen_bond_angstrom": 2.426, "share_of_its_oxygens_on_Si": 0.27, "share_of_its_oxygens_on_Hf": 0.64}}, "Si_O_Si_bridges": 44, "oxygens_on_one_Si": 8, "O_O_bonds": 0}, "structure_from_the_learned_potentials": {"cell_angstrom": [10.5, 10.5, 29.0], "elements": "Si O O O O Si Si O O O Si O Si O O Si Si O Si Si O O O O O O O Si O O Si O O O O O O O Si O Si Si O O Si O Si O O O O Si O O O O Si O O O Si O O Si O O Si O O Si Si Si O O O O Hf O O Hf Hf O O O O O Hf O O O O O Hf O O O Hf O O O O O O Hf O O Hf Hf Hf O O O O O Hf O O Hf Hf Hf O O Hf O O Hf O O O O Hf Hf O O Hf O Hf O Hf Hf O Hf Hf O O Nd O In Nd Nd O O In Nd O O O O O O O O In In", "tags": "11111010010010001101010101001101001111001001101010010010000111100101101111211121121112111212112221221111212212122111111222222121212211222212222211111111111111111111", "positions_angstrom": [[9.183, 3.08, 12.227], [6.298, 6.603, 11.709], [1.825, 8.317, 11.215], [4.22, 4.664, 13.996], [10.431, 3.462, 11.263], [1.683, 9.349, 5.896], [9.118, 6.96, 9.535], [3.358, 4.165, 8.492], [4.925, 0.256, 5.654], [8.408, 8.35, 9.815], [9.61, 0.079, 6.081], [5.833, 0.377, 8.121], [4.811, 2.478, 10.875], [0.012, 7.313, 8.773], [5.95, 8.423, 5.324], [5.747, 9.278, 8.391], [7.572, 1.867, 9.838], [2.232, 3.802, 12.496], [7.364, 8.308, 6.169], [5.517, 1.465, 13.847], [2.105, 6.207, 7.74], [8.728, 6.854, 13.782], [8.967, 1.576, 5.903], [9.916, 9.562, 11.538], [4.511, 8.769, 7.445], [5.686, 8.791, 9.913], [7.072, 8.589, 7.752], [4.584, 9.181, 5.851], [7.886, 0.311, 10.141], [1.542, 0.422, 12.078], [1.116, 0.447, 8.201], [5.151, 1.631, 12.208], [8.209, 4.13, 6.593], [3.106, 8.949, 5.173], [4.593, 4.042, 11.376], [0.44, 5.585, 12.739], [6.045, 2.393, 9.824], [7.245, 9.064, 12.004], [8.014, 2.541, 6.825], [8.266, 6.064, 8.493], [3.626, 4.65, 12.526], [0.682, 6.831, 7.368], [0.907, 7.991, 6.29], [4.084, 1.685, 14.588], [5.962, 8.107, 11.388], [1.533, 2.036, 8.186], [8.415, 9.513, 10.901], [8.243, 2.182, 8.397], [1.564, 5.083, 10.188], [2.145, 10.183, 7.208], [6.48, 2.259, 6.417], [1.044, 9.763, 11.129], [10.131, 0.107, 7.638], [10.202, 5.732, 6.712], [6.755, 2.363, 14.37], [7.892, 6.78, 5.999], [8.597, 5.654, 6.943], [3.987, 2.076, 7.226], [8.492, 9.428, 5.761], [9.275, 6.311, 11.009], [1.067, 4.519, 11.619], [3.521, 6.698, 9.833], [8.111, 2.565, 11.181], [5.31, 1.259, 6.858], [0.48, 10.253, 5.202], [3.54, 2.049, 9.923], [3.064, 2.584, 8.424], [1.183, 10.256, 9.62], [4.372, 8.397, 11.942], [2.675, 5.5, 9.059], [3.176, 7.434, 11.263], [9.346, 5.952, 12.587], [3.138, 7.132, 15.668], [3.52, 1.107, 18.054], [1.965, 9.347, 22.013], [3.691, 0.043, 20.158], [8.835, 6.737, 19.754], [10.363, 4.188, 16.296], [8.963, 9.347, 22.012], [7.856, 9.258, 18.091], [9.186, 1.404, 19.648], [3.715, 9.021, 23.826], [8.71, 3.034, 18.375], [9.147, 10.286, 14.675], [9.53, 8.334, 18.92], [1.96, 1.375, 21.812], [1.956, 1.54, 19.653], [1.981, 9.203, 14.155], [5.82, 2.898, 18.518], [5.464, 4.096, 22.012], [0.302, 0.238, 20.125], [8.965, 4.099, 22.015], [5.445, 6.63, 19.729], [1.071, 1.372, 15.475], [3.714, 1.328, 23.766], [0.213, 6.58, 23.776], [3.716, 10.46, 22.295], [0.084, 5.582, 20.084], [7.214, 6.579, 23.771], [1.965, 4.099, 22.01], [4.11, 7.936, 19.159], [7.054, 7.852, 19.423], [3.606, 2.746, 19.961], [5.37, 1.273, 19.614], [0.217, 3.769, 23.825], [3.753, 5.47, 20.166], [5.464, 7.875, 23.402], [0.213, 10.462, 22.296], [2.906, 1.628, 16.163], [7.213, 3.77, 23.827], [1.466, 2.508, 17.92], [0.213, 9.023, 23.825], [8.962, 1.376, 21.815], [7.282, 0.588, 20.161], [3.781, 4.105, 18.486], [3.577, 9.905, 16.115], [5.36, 5.433, 18.095], [1.752, 8.43, 15.96], [7.177, 4.382, 18.066], [8.963, 7.876, 23.402], [8.965, 6.627, 21.818], [3.715, 6.579, 23.774], [5.463, 2.624, 23.401], [5.462, 1.374, 21.815], [0.214, 1.329, 23.768], [3.897, 9.615, 18.081], [7.212, 9.02, 23.826], [0.23, 2.789, 19.993], [5.462, 6.622, 21.818], [3.483, 3.556, 16.551], [8.964, 2.624, 23.401], [1.963, 7.876, 23.405], [7.96, 8.195, 16.424], [1.936, 8.926, 17.94], [0.214, 5.214, 22.302], [5.465, 9.346, 22.009], [3.715, 5.213, 22.3], [7.215, 1.328, 23.772], [0.174, 4.1, 18.376], [7.215, 5.211, 22.3], [1.963, 6.627, 21.821], [1.964, 2.624, 23.397], [7.215, 10.462, 22.298], [3.714, 3.77, 23.825], [1.985, 5.192, 18.091], [2.014, 5.081, 15.443], [0.444, 6.961, 15.898], [4.21, 8.93, 14.281], [1.858, 7.151, 19.49], [8.949, 2.065, 15.697], [5.903, 7.687, 14.385], [8.554, 4.512, 12.819], [9.042, 6.265, 16.046], [6.381, 5.453, 13.927], [5.834, 10.356, 14.09], [7.441, 4.821, 16.096], [8.94, 5.624, 18.092], [9.673, 2.187, 13.445], [3.094, 6.19, 12.298], [5.862, 10.177, 18.223], [7.196, 5.306, 20.08], [8.84, 0.471, 17.842], [7.554, 8.998, 14.392], [0.491, 0.325, 13.79]]}, "structure_after_r2SCAN": {"cell_angstrom": [10.5, 10.5, 29.0], "elements": "Si O O O O Si Si O O O Si O Si O O Si Si O Si Si O O O O O O O Si O O Si O O O O O O O Si O Si Si O O Si O Si O O O O Si O O O O Si O O O Si O O Si O O Si O O Si Si Si O O O O Hf O O Hf Hf O O O O O Hf O O O O O Hf O O O Hf O O O O O O Hf O O Hf Hf Hf O O O O O Hf O O Hf Hf Hf O O Hf O O Hf O O O O Hf Hf O O Hf O Hf O Hf Hf O Hf Hf O O Nd O In Nd Nd O O In Nd O O O O O O O O In In", "tags": "11111010010010001101010101001101001111001001101010010010000111100101101111211121121112111212112221221111212212122111111222222121212211222212222211111111111111111111", "positions_angstrom": [[9.162, 3.108, 12.18], [6.291, 6.598, 11.636], [1.809, 8.318, 11.192], [4.241, 4.769, 13.959], [10.419, 3.492, 11.233], [1.683, 9.349, 5.896], [9.115, 6.972, 9.518], [3.358, 4.165, 8.492], [4.925, 0.256, 5.654], [8.406, 8.362, 9.808], [9.61, 0.079, 6.081], [5.833, 0.377, 8.121], [4.812, 2.48, 10.847], [0.012, 7.313, 8.773], [5.95, 8.423, 5.324], [5.747, 9.278, 8.391], [7.545, 1.873, 9.82], [2.23, 3.807, 12.505], [7.364, 8.308, 6.169], [5.488, 1.431, 13.795], [2.105, 6.207, 7.74], [8.71, 6.886, 13.698], [8.967, 1.576, 5.903], [9.906, 9.582, 11.522], [4.511, 8.769, 7.445], [5.668, 8.805, 9.909], [7.072, 8.589, 7.752], [4.584, 9.181, 5.851], [7.853, 0.32, 10.148], [1.519, 0.486, 11.997], [1.116, 0.447, 8.201], [5.212, 1.616, 12.145], [8.209, 4.13, 6.593], [3.106, 8.949, 5.173], [4.584, 4.038, 11.368], [0.435, 5.583, 12.737], [6.029, 2.423, 9.776], [7.224, 9.058, 11.982], [8.014, 2.541, 6.825], [8.266, 6.064, 8.493], [3.621, 4.662, 12.509], [0.682, 6.831, 7.368], [0.907, 7.991, 6.29], [4.048, 1.784, 14.453], [5.944, 8.107, 11.365], [1.533, 2.036, 8.186], [8.401, 9.522, 10.89], [8.243, 2.182, 8.397], [1.567, 5.084, 10.184], [2.145, 10.183, 7.208], [6.48, 2.259, 6.417], [1.045, 9.772, 11.107], [10.131, 0.107, 7.638], [10.202, 5.732, 6.712], [6.772, 2.226, 14.369], [7.892, 6.78, 5.999], [8.597, 5.654, 6.943], [3.987, 2.076, 7.226], [8.492, 9.428, 5.761], [9.294, 6.31, 10.976], [1.071, 4.521, 11.615], [3.531, 6.696, 9.819], [8.087, 2.595, 11.142], [5.31, 1.259, 6.858], [0.48, 10.253, 5.202], [3.534, 2.041, 9.918], [3.064, 2.584, 8.424], [1.187, 10.211, 9.588], [4.352, 8.378, 11.92], [2.675, 5.5, 9.059], [3.152, 7.433, 11.234], [9.348, 5.958, 12.542], [3.076, 7.347, 15.58], [3.533, 1.226, 17.834], [1.945, 9.438, 21.755], [3.67, 0.121, 19.908], [8.824, 6.828, 19.51], [10.389, 4.316, 16.064], [8.944, 9.438, 21.754], [7.818, 9.343, 17.906], [9.177, 1.496, 19.396], [3.696, 9.112, 23.568], [8.701, 3.096, 18.084], [9.039, 10.326, 14.566], [9.494, 8.448, 18.727], [1.941, 1.465, 21.554], [1.932, 1.623, 19.42], [1.822, 9.19, 13.987], [5.79, 2.986, 18.287], [5.444, 4.186, 21.754], [0.278, 0.339, 19.873], [8.945, 4.19, 21.757], [5.437, 6.709, 19.474], [0.961, 1.277, 15.404], [3.694, 1.419, 23.508], [0.193, 6.671, 23.518], [3.696, 10.551, 22.037], [0.085, 5.683, 19.826], [7.195, 6.67, 23.513], [1.946, 4.19, 21.752], [4.104, 8.002, 18.912], [7.029, 7.939, 19.232], [3.587, 2.828, 19.744], [5.346, 1.354, 19.361], [0.197, 3.86, 23.567], [3.729, 5.55, 19.905], [5.444, 7.965, 23.144], [0.194, 10.553, 22.038], [2.812, 1.704, 15.984], [7.193, 3.86, 23.569], [1.429, 2.579, 17.695], [0.194, 9.113, 23.567], [8.942, 1.466, 21.557], [7.273, 0.655, 19.897], [3.801, 4.162, 18.252], [3.428, 10.027, 15.935], [5.353, 5.512, 17.837], [1.611, 8.617, 15.858], [7.16, 4.453, 17.823], [8.944, 7.966, 23.144], [8.946, 6.717, 21.56], [3.696, 6.67, 23.516], [5.444, 2.714, 23.143], [5.442, 1.465, 21.557], [0.194, 1.42, 23.51], [3.844, 9.7, 17.888], [7.193, 9.111, 23.568], [0.2, 2.896, 19.762], [5.442, 6.713, 21.56], [3.39, 3.651, 16.349], [8.945, 2.714, 23.143], [1.944, 7.967, 23.148], [7.914, 8.222, 16.29], [1.888, 9.046, 17.854], [0.195, 5.305, 22.045], [5.446, 9.436, 21.752], [3.695, 5.303, 22.042], [7.195, 1.419, 23.514], [0.163, 4.195, 18.135], [7.195, 5.302, 22.042], [1.943, 6.717, 21.563], [1.945, 2.715, 23.14], [7.196, 10.553, 22.04], [3.694, 3.861, 23.568], [1.979, 5.29, 17.844], [2.029, 5.28, 15.349], [0.424, 7.07, 15.867], [4.112, 8.859, 14.221], [1.904, 7.155, 19.249], [8.892, 2.043, 15.59], [5.859, 7.659, 14.308], [8.527, 4.536, 12.772], [9.049, 6.295, 15.838], [6.379, 5.515, 13.794], [5.701, 10.31, 14.031], [7.429, 4.858, 15.865], [8.91, 5.692, 17.872], [9.652, 2.202, 13.378], [3.044, 6.186, 12.261], [5.825, 10.254, 17.987], [7.177, 5.38, 19.829], [8.825, 0.545, 17.599], [7.458, 9.035, 14.316], [0.378, 0.337, 13.66]]}, "notes_on_the_results": {"known_limit": "Where our DFT code holds a lanthanide's 4f shell in the core, it uses pslibrary's PAW files with an added f projector. That projector was set by agreement with VASP, so a repeat in VASP isn't wholly independent. "}, "run_times": ["melt and quench of 2 cells with the learned potential PET-MAD, 64 runs (164 atoms): 2,757 to 4,960 s each on 4 vCPUs (AMD EPYC, Intel Xeon).", "r²SCAN relaxation in our DFT code, 127 runs (164 atoms): 118 to 1,465 s each on 16 vCPUs (AMD EPYC, Intel Xeon).", "HSE06 single point in our DFT code, 4 runs (164 atoms): 840 to 1,235 s each on 16 vCPUs (Intel Xeon)."]}